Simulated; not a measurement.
{"formula": "Pd15AlSn4", "space_group": "P4/mmm", "property": "optical response and colour of a metal", "method": {"name": "r²SCAN", "program": "dft", "known_error": "In our tests on 21 metals, its reflectance near 633 nm missed the measured one by 4 percentage points in the median, but by 19 to 28 in copper, TiN and AuAl₂, and in an earlier test by 38 in VN."}, "notes": ["The spectrum is that of independent particles, without local fields or spin–orbit coupling. The free electrons' damping isn't calculated, but taken as 0.1 eV. The transitions between bands are smeared by 0.1 eV, and their lifetimes, which would smooth peaks and dips, are left out.", "A reflectance is a flat surface's at normal incidence, and the colour is that of its mirror reflection in daylight. They and ε are means over polarisations. The film is free-standing and has that mean ε, and the sunlight is AM1.5G. The sphere is far smaller than the wavelength, and a value for a range is a mean over photon energy.", "The lowest plasmon is taken as the first energy at which ε₁ rises through zero with an ε₂ under 2, or under 5 if that zero is sharp."], "values": {"unscreened_plasma_energy_of_free_electrons_eV": 2.79, "least_unscreened_plasma_energy_over_polarisations_eV": 2.38, "polarisation_of_plasmon_and_onset": "across c", "lowest_plasmon_eV": null, "interband_onset_eV": null, "reflectance_percent": {"450 nm": 63, "550 nm": 68, "633 nm": 66, "650 nm": 66}, "permittivity_at_633_nm": {"ε1": -8.2, "ε2": 34}, "interband_ε2": {"0.5 eV": 43, "0.75 eV": 37, "1 eV": 37, "1.25 eV": 51, "1.5 eV": 48, "2 eV": 33, "3 eV": 12, "5 eV": 5.2}, "plasmonic_quality_−ε1/ε2_at_633_nm": 0.24, "colour_CIELAB": {"L*": 85, "a*": -1, "b*": 3, "C*": 3}, "sunlight_absorbed_by_an_opaque_piece_percent": 36, "daylight_through_a_10_nm_film_percent": 15, "width_of_hyperbolic_range_eV": 0.0, "absorption_of_a_small_sphere_in_water_um2_per_um3": {"400 to 700 nm": 13, "700 to 1350 nm": 2.8}, "mean_interband_ε2_from_800_to_2500_nm": 43}, "structure": {"cell": {"a": 3.984, "c": 19.809}, "sites": [["Pd", "1a", 0, 0, 0], ["Pd", "2e", 0, 0.5, 0.5], ["Pd", "2g", 0, 0, 0.196], ["Pd", "2g", 0, 0, 0.3986], ["Pd", "4i", 0, 0.5, 0.0937], ["Pd", "4i", 0, 0.5, 0.2971], ["Al", "1c", 0.5, 0.5, 0], ["Sn", "2h", 0.5, 0.5, 0.1947], ["Sn", "2h", 0.5, 0.5, 0.3982]], "relaxed_in": "r²SCAN", "starting_structure": "a calculated one from the Alexandria database"}, "ground_state": {"method": "r²SCAN", "program": "dft", "energy_above_hull_meV_per_atom": 15, "magnetic_order": "none"}, "notes_on_the_results": {"notes": ["The free electrons' plasma energy is 2.79 eV (3.0 across c and 2.4 along c). The plasmon is given for light polarised across c, where the crystal conducts best. That polarisation's ε₁ first rises through zero at 0.46 eV, but with an ε₂ of 48 that is too damped to count as a plasmon. That polarisation has no plasmon up to 24 eV.", "Up to 8 eV, the mean ε₂ of the transitions between bands has a local peak of 53 at 1.4 eV. For light polarised across c, the ε₂ of the transitions between bands is already over 1 at 0.3 eV, the lowest energy that is looked at, so no onset is given.", "The absorption of a small sphere of it in water has no strong, clear peak between 0.5 and 5 eV, but rises to 81 μm² per μm³ by 5 eV. The sphere's plasmon needs ε₁ near −3.5 and a small ε₂.", "From 0.47 eV to 0.54 eV, ε₁ is negative for one polarisation and positive for another, and that is the widest of several such stretches. But to count as hyperbolic it has to be larger in size than ε₂ in both, and no such range is 0.05 eV wide. Within that stretch it comes nearest at 0.49 eV, where ε is 4.4 + 46i across c and −6.0 + 58i along c."]}, "run_times": {"this_property": ["r²SCAN single point with independent-particle optics (20 atoms, 256 k-points, 128-point k-mesh for the optics, 337 bands, k·p interpolation between the k-points): 2.2 min on 16 vCPUs (Intel Xeon)."]}}